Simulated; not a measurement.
{"formula": "Pd5AuSe8", "space_group": "F-43m", "property": "electric field gradients and quadrupole couplings", "method": {"name": "r²SCAN", "program": "dft", "known_error": "In our tests on 74 crystals, 83 quadrupole couplings of various elements lay typically 10% from the measured ones, and within 25% four times in five, though small ones can be far off."}, "notes": ["The gradients are for atoms at rest. Vzz is the tensor's principal value of largest size. A site's number counts its element's sites in the structure's order.", "Spin–orbit coupling is left out, which can move the gradients at and beside Au. In our tests it moved some heavy elements' by next to nothing, and Bi's in Bi₂Se₃ by over half."], "values": {"sites": {"Pd1": {"Vzz_1e21_V_per_m2": 0.0}, "Pd2": {"Vzz_1e21_V_per_m2": null}, "Au": {"Vzz_1e21_V_per_m2": 0.0}, "Se1": {"Vzz_1e21_V_per_m2": 3.86, "asymmetry": 0.0, "Vzz_axis": "along ⟨111⟩ (towards a neighbouring Au)"}, "Se2": {"Vzz_1e21_V_per_m2": 2.66, "asymmetry": 0.0, "Vzz_axis": "along ⟨111⟩ (towards a neighbouring Pd)"}}}, "structure": {"cell": {"a": 10.627}, "sites": [["Pd", "4a", 0, 0, 0], ["Pd", "16e", 0.626, 0.626, 0.626], ["Au", "4c", 0.25, 0.25, 0.25], ["Se", "16e", 0.3882, 0.3882, 0.3882], ["Se", "16e", 0.8646, 0.8646, 0.8646]], "relaxed_in": "r²SCAN", "starting_structure": "a calculated one from the Alexandria database"}, "ground_state": {"method": "r²SCAN", "program": "dft", "energy_above_hull_meV_per_atom": 44, "magnetic_order": "none"}, "notes_on_the_results": {"notes": ["In 10²¹ V/m², Vzz comes out as −2.85 (asymmetry 0.00) at Pd2. That isn't given as a value, since it's what is left of large parts that cancel, on which our codes have disagreed.", "By Löwdin's projections, Se1's p orbital along the axis of Vzz holds 1.47 electrons, and the two across it 1.46 each on average; Se2's p orbital along the axis of Vzz holds 1.45 electrons, and the two across it 1.45 each on average. These counts move charge from anions to cations, so they compare only between sites with like neighbours, and to about 0.03 electron. In our tests an imbalance of under 0.2 electron followed the gradient poorly."]}, "run_times": {"this_property": ["r²SCAN single point with electric field gradients, 2 runs (14 atoms): 41 s (7×7×7 k-mesh) and 60 s (9×9×9 k-mesh) on 4 vCPUs (Intel Xeon).", "r²SCAN single point (14 atoms, 7×7×7 k-mesh): 62 s on 4 vCPUs (Intel Xeon).", "Together these used 11 vCPU-minutes."]}}